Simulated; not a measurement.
{"series": "Monolayers with N on the site of a cation", "what_changes": "the host", "about": "These values are gathered from the members' own records, and the series may have further members that aren't given here. A pair of members is compared in the methods that have both. The methods disagree on it if two put it in opposite orders, each by more than any stated margin, and it's otherwise too close to tell if one is within that margin. Signs are counted likewise. A percentage is null where the mean size is within the margin. Agreement between methods doesn't show that they're right.", "quantities": [{"quantity": "the neutral defect's formation energy, with every element from its own phase, in eV", "methods_and_checks": ["Plane-wave DFT, of single defects or pairs in free-standing monolayers, in cells of 72 to 252 sites at Γ, with no spin–orbit coupling. Each charge's lowest shape and spin was searched for, and charged cells are corrected to a lone defect. HSE06, r²SCAN+rVV10 and rev-vdW-DF2 are relaxed on their own lattices. The screened hybrid, whose exact exchange follows the sheet's screening, is a single point on HSE06's structure. X_Y is X on a site of Y, v a vacancy, ad an adatom and i an interstitial. The levels missed their lab check, by about 15% of the gap against 12 that were measured on substrates, and ordered those no better than chance. HSE06's type of doping was right in 24 of 26 cases. No formation energy was checked against a measurement."], "members": [{"member": "N_Mo in MoS₂", "HSE06": 8.83, "r²SCAN+rVV10": 8.23, "rev-vdW-DF2": 7.78}, {"member": "N_W in WS₂", "HSE06": 8.64, "r²SCAN+rVV10": 7.88, "rev-vdW-DF2": 7.58}, {"member": "N_W in WSe₂", "HSE06": 7.42, "r²SCAN+rVV10": 6.63, "rev-vdW-DF2": 6.24}, {"member": "N_Mo in MoSe₂", "HSE06": 7.62, "r²SCAN+rVV10": 7.03, "rev-vdW-DF2": 6.56}, {"member": "N_Mo in MoTe₂", "HSE06": 5.17, "r²SCAN+rVV10": 4.62, "rev-vdW-DF2": 4.37}, {"member": "N_B in h-BN", "HSE06": 6.79, "r²SCAN+rVV10": 6.72, "rev-vdW-DF2": 6.39}, {"member": "N_Mo in MoSi₂N₄", "HSE06": 10.91, "r²SCAN+rVV10": 10.26, "rev-vdW-DF2": 9.88}, {"member": "N_Si in MoSi₂N₄", "HSE06": 9.65, "r²SCAN+rVV10": 9.46, "rev-vdW-DF2": 8.82}, {"member": "N_Si in WSi₂N₄", "HSE06": 9.75, "r²SCAN+rVV10": 9.54, "rev-vdW-DF2": 8.9}, {"member": "N_W in WSi₂N₄", "HSE06": 10.61, "r²SCAN+rVV10": 10.0, "rev-vdW-DF2": 9.63}, {"member": "N_Zr in ZrNCl", "HSE06": 10.93, "r²SCAN+rVV10": 10.93, "rev-vdW-DF2": 10.25}], "agreement": {"margin": 0.1, "all methods": {"on_each_member's_sign": {"agree": 11, "disagree": 0}, "on_each_pair's_order": {"agree": 52, "disagree": 1, "too_close_to_tell": 2}}, "r²SCAN+rVV10 against HSE06": {"on_each_member's_sign": {"agree": 11, "disagree": 0}, "on_each_pair's_order": {"agree": 52, "disagree": 0, "too_close_to_tell": 3}, "mean_difference": -0.456, "mean_absolute_difference_as_percent_of_the_mean_size": 5.2, "mean_absolute_difference_in_changes_between_members_as_percent_of_their_mean_size": 14.9}, "rev-vdW-DF2 against HSE06": {"on_each_member's_sign": {"agree": 11, "disagree": 0}, "on_each_pair's_order": {"agree": 52, "disagree": 1, "too_close_to_tell": 2}, "mean_difference": -0.902, "mean_absolute_difference_as_percent_of_the_mean_size": 10.3, "mean_absolute_difference_in_changes_between_members_as_percent_of_their_mean_size": 11.3}}}, {"quantity": "the (+1/0) level, in eV above the middle of each method's own gap", "methods_and_checks": ["Plane-wave DFT, of single defects or pairs in free-standing monolayers, in cells of 72 to 252 sites at Γ, with no spin–orbit coupling. Each charge's lowest shape and spin was searched for, and charged cells are corrected to a lone defect. HSE06, r²SCAN+rVV10 and rev-vdW-DF2 are relaxed on their own lattices. The screened hybrid, whose exact exchange follows the sheet's screening, is a single point on HSE06's structure. X_Y is X on a site of Y, v a vacancy, ad an adatom and i an interstitial. The levels missed their lab check, by about 15% of the gap against 12 that were measured on substrates, and ordered those no better than chance. HSE06's type of doping was right in 24 of 26 cases. No formation energy was checked against a measurement."], "members": [{"member": "N_Mo in MoS₂", "note": "HSE06's gap is 2.22 eV.", "HSE06": -0.86, "screened hybrid": -0.81, "r²SCAN+rVV10": -0.79, "rev-vdW-DF2": -0.74}, {"member": "N_W in WS₂", "note": "HSE06's gap is 2.36 eV.", "HSE06": -1.11, "screened hybrid": -1.01, "r²SCAN+rVV10": -1.0, "rev-vdW-DF2": -0.95}, {"member": "N_W in WSe₂", "note": "HSE06's gap is 2.08 eV.", "HSE06": -0.89, "screened hybrid": -0.87, "r²SCAN+rVV10": -0.86, "rev-vdW-DF2": -0.76}, {"member": "N_Mo in MoSe₂", "note": "HSE06's gap is 1.98 eV.", "HSE06": -0.78, "screened hybrid": -0.71, "r²SCAN+rVV10": -0.68, "rev-vdW-DF2": -0.62}, {"member": "N_Mo in MoTe₂", "note": "HSE06's gap is 1.57 eV.", "HSE06": -0.56, "screened hybrid": -0.49, "r²SCAN+rVV10": -0.47, "rev-vdW-DF2": -0.4}, {"member": "N_B in h-BN", "note": "HSE06's gap is 5.67 eV.", "HSE06": -1.55, "screened hybrid": -1.35, "r²SCAN+rVV10": -1.83, "rev-vdW-DF2": -1.67}, {"member": "N_Mo in MoSi₂N₄", "note": "HSE06's gap is 2.28 eV.", "HSE06": -0.82, "screened hybrid": -0.85, "r²SCAN+rVV10": -0.9, "rev-vdW-DF2": -0.88}, {"member": "N_Si in MoSi₂N₄", "note": "HSE06's gap is 2.28 eV. At the charge +1 the carrier is lower when spread over the cell in HSE06 and r²SCAN+rVV10, where a higher state that holds it is counted.", "HSE06": -1.46, "screened hybrid": -1.66, "r²SCAN+rVV10": -1.76, "rev-vdW-DF2": -1.66}, {"member": "N_Si in WSi₂N₄", "note": "No such level was found in or near the gap."}, {"member": "N_W in WSi₂N₄", "note": "HSE06's gap is 2.64 eV.", "HSE06": -1.03, "screened hybrid": -1.01, "r²SCAN+rVV10": -1.07, "rev-vdW-DF2": -1.04}, {"member": "N_Zr in ZrNCl", "note": "HSE06's gap is 2.89 eV. In HSE06 the charge 0 is never the lowest (negative U).", "HSE06": 0.44, "screened hybrid": 0.39, "r²SCAN+rVV10": 0.25, "rev-vdW-DF2": 0.24}], "agreement": {"margin": 0.1, "all methods": {"on_each_member's_sign": {"agree": 10, "disagree": 0}, "on_each_pair's_order": {"agree": 37, "disagree": 0, "too_close_to_tell": 8}}, "screened hybrid against HSE06": {"on_each_member's_sign": {"agree": 10, "disagree": 0}, "on_each_pair's_order": {"agree": 38, "disagree": 0, "too_close_to_tell": 7}, "mean_difference": 0.025, "mean_absolute_difference_as_percent_of_the_mean_size": 8.5, "mean_absolute_difference_in_changes_between_members_as_percent_of_their_mean_size": 20.1}, "r²SCAN+rVV10 against HSE06": {"on_each_member's_sign": {"agree": 10, "disagree": 0}, "on_each_pair's_order": {"agree": 37, "disagree": 0, "too_close_to_tell": 8}, "mean_difference": -0.049, "mean_absolute_difference_as_percent_of_the_mean_size": 13.6, "mean_absolute_difference_in_changes_between_members_as_percent_of_their_mean_size": 31.2}, "rev-vdW-DF2 against HSE06": {"on_each_member's_sign": {"agree": 10, "disagree": 0}, "on_each_pair's_order": {"agree": 37, "disagree": 0, "too_close_to_tell": 8}, "mean_difference": 0.014, "mean_absolute_difference_as_percent_of_the_mean_size": 13.9, "mean_absolute_difference_in_changes_between_members_as_percent_of_their_mean_size": 29.6}}}, {"quantity": "the (0/-1) level, in eV above the middle of each method's own gap", "methods_and_checks": ["Plane-wave DFT, of single defects or pairs in free-standing monolayers, in cells of 72 to 252 sites at Γ, with no spin–orbit coupling. Each charge's lowest shape and spin was searched for, and charged cells are corrected to a lone defect. HSE06, r²SCAN+rVV10 and rev-vdW-DF2 are relaxed on their own lattices. The screened hybrid, whose exact exchange follows the sheet's screening, is a single point on HSE06's structure. X_Y is X on a site of Y, v a vacancy, ad an adatom and i an interstitial. The levels missed their lab check, by about 15% of the gap against 12 that were measured on substrates, and ordered those no better than chance. HSE06's type of doping was right in 24 of 26 cases. No formation energy was checked against a measurement."], "members": [{"member": "N_Mo in MoS₂", "note": "HSE06's gap is 2.22 eV. At the charge -1, r²SCAN+rVV10 has another shape or spin than HSE06, and rev-vdW-DF2 starts from that.", "HSE06": 0.19, "screened hybrid": 0.18, "r²SCAN+rVV10": 0.04, "rev-vdW-DF2": 0.11}, {"member": "N_W in WS₂", "note": "HSE06's gap is 2.36 eV.", "HSE06": -0.09, "screened hybrid": -0.07, "r²SCAN+rVV10": -0.08, "rev-vdW-DF2": -0.13}, {"member": "N_W in WSe₂", "note": "HSE06's gap is 2.08 eV.", "HSE06": -0.12, "screened hybrid": -0.11, "r²SCAN+rVV10": -0.11, "rev-vdW-DF2": -0.1}, {"member": "N_Mo in MoSe₂", "note": "HSE06's gap is 1.98 eV. At the charge -1, r²SCAN+rVV10 has another shape or spin than HSE06, and rev-vdW-DF2 starts from that.", "HSE06": 0.18, "screened hybrid": 0.2, "r²SCAN+rVV10": 0.16, "rev-vdW-DF2": 0.19}, {"member": "N_Mo in MoTe₂", "note": "HSE06's gap is 1.57 eV.", "HSE06": 0.15, "screened hybrid": 0.22, "r²SCAN+rVV10": 0.23, "rev-vdW-DF2": 0.2}, {"member": "N_B in h-BN", "note": "HSE06's gap is 5.67 eV.", "HSE06": 2.96, "screened hybrid": 3.07, "r²SCAN+rVV10": 2.4, "rev-vdW-DF2": 2.57}, {"member": "N_Mo in MoSi₂N₄", "note": "HSE06's gap is 2.28 eV. At the charge -1, r²SCAN+rVV10 has another shape or spin than HSE06, and rev-vdW-DF2 starts from that.", "HSE06": 0.09, "screened hybrid": 0.18, "r²SCAN+rVV10": 0.11, "rev-vdW-DF2": 0.05}, {"member": "N_Si in MoSi₂N₄", "note": "HSE06's gap is 2.28 eV.", "HSE06": -0.03, "screened hybrid": -0.01, "r²SCAN+rVV10": -0.06, "rev-vdW-DF2": -0.09}, {"member": "N_Si in WSi₂N₄", "note": "HSE06's gap is 2.64 eV.", "HSE06": -0.47, "screened hybrid": -0.4, "r²SCAN+rVV10": -0.41, "rev-vdW-DF2": -0.4}, {"member": "N_W in WSi₂N₄", "note": "HSE06's gap is 2.64 eV.", "HSE06": -0.09, "screened hybrid": -0.02, "r²SCAN+rVV10": -0.05, "rev-vdW-DF2": -0.08}, {"member": "N_Zr in ZrNCl", "note": "HSE06's gap is 2.89 eV. In HSE06 the charge 0 is never the lowest (negative U).", "HSE06": -0.1, "screened hybrid": -0.15, "r²SCAN+rVV10": -0.29, "rev-vdW-DF2": -0.27}], "agreement": {"margin": 0.1, "all methods": {"on_each_member's_sign": {"agree": 4, "disagree": 0, "too_close_to_tell": 7}, "on_each_pair's_order": {"agree": 37, "disagree": 0, "too_close_to_tell": 18}}, "screened hybrid against HSE06": {"on_each_member's_sign": {"agree": 6, "disagree": 0, "too_close_to_tell": 5}, "on_each_pair's_order": {"agree": 39, "disagree": 0, "too_close_to_tell": 16}, "mean_difference": 0.0382, "mean_absolute_difference_as_percent_of_the_mean_size": 12.1, "mean_absolute_difference_in_changes_between_members_as_percent_of_their_mean_size": 7.7}, "r²SCAN+rVV10 against HSE06": {"on_each_member's_sign": {"agree": 5, "disagree": 0, "too_close_to_tell": 6}, "on_each_pair's_order": {"agree": 37, "disagree": 0, "too_close_to_tell": 18}, "mean_difference": -0.0664, "mean_absolute_difference_as_percent_of_the_mean_size": 26.2, "mean_absolute_difference_in_changes_between_members_as_percent_of_their_mean_size": 24.6}, "rev-vdW-DF2 against HSE06": {"on_each_member's_sign": {"agree": 5, "disagree": 0, "too_close_to_tell": 6}, "on_each_pair's_order": {"agree": 39, "disagree": 0, "too_close_to_tell": 16}, "mean_difference": -0.0564, "mean_absolute_difference_as_percent_of_the_mean_size": 21.0, "mean_absolute_difference_in_changes_between_members_as_percent_of_their_mean_size": 18.5}}}]}